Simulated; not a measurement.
{"step": "Al(C2H5)2I* → Al(C2H5)2* + I*", "face": "Al₃Ta(110)", "about": "Part of a network of reactions for the thermal atomic layer deposition of Al3Ta on itself. The slab was cut from the crystal at rev-vdW-DF2's lattice (a = 3.846, c = 8.550 Å), and is 8.1 Å thick, with its lowest 57% of atoms held and Al outermost. In rev-vdW-DF2 it had the lowest surface energy of 23 endings of 9 low-index faces that aren't polar, each in its smallest cell, at chemical potentials midway between those of the film's equilibria with its two neighbouring solids. In rev-vdW-DF2's tests of this slab with Cl, CO and an adatom, a finer k-mesh than the energies' moved an energy of adsorption by up to 0.01 eV (0.7%), a wider cell (where the site was the same) by 0.01 eV (0.6%), and more held layers by 0.04 eV (2.3%), where the percentages are of those energies' mean size.", "method": "Plane-wave PAW DFT in our DFT code. rev-vdW-DF2 made the structures and vibrations, from starts that learned potentials proposed, and r²SCAN+rVV10, optB88-vdW and RPBE are single points on those structures. optB88-vdW is close kin to rev-vdW-DF2, so their agreement shows little, and RPBE has no dispersion, so it binds large fragments too weakly. A star marks what is adsorbed. Each fragment is alone in its cell on a clean face, where a film that grows is crowded and rough. Energies are electronic, with no zero-point energy unless they say so. The slab is Al66Ta18, with its lowest 48 atoms held, in a cell of 1.40 nm² by 25 Å, with a dipole correction. Its k-mesh is 2×2 shifted for structures and 3×3 for energies, which are extrapolated from a Gaussian smearing of 0.2 eV. Each energy had a search for lower electronic states. rev-vdW-DF2's also tested for a magnet, and the other methods have spin only where it found one. Wavenumbers are with the slab held still, so by the reduced mass the stretch of a bond to one of its atoms is too low, by up to about half where that atom is much the lighter. Reactants and products are each at their lowest found, and apart, from runs that aren't among those timed here. Free molecules and solids were relaxed in rev-vdW-DF2 too, in cells and meshes of their own, and each method has one cutoff for them and the slab. Atoms count as bonded within 1.22 times the sum of their covalent radii plus 0.1 Å, and hollows of different stacking aren't told apart.", "search": "The learned potential PET-MAD began 18 scans and 40 guesses with the bonds half made, and refined the lowest, which it also tried at 24 other places. Another learned potential climbed from 32 copies of the lowest tops. DFT tried 5 of the lowest paths, and a lower one may exist. Moves between sites and conformers are taken to be faster than the step. One calculator jumped between all these structures, which is the likely cause of any warning on its trajectory's energy.", "known_errors": ["Against 15 barriers of small molecules on Ru, Rh, Ir and NiAl, derived from measurements (three are those of functionals that match molecular beams, one of them RPBE), the mean absolute error was 0.41 eV (46% of the mean size) in rev-vdW-DF2, 0.50 (55%) in r²SCAN+rVV10, 0.35 (39%) in optB88-vdW and 0.16 (18%) in RPBE. On average rev-vdW-DF2 put the 7 from the gas 0.56 eV (77%) too low, the 5 splittings on the surface 0.29 eV (31%) too low and the 3 recombinations 0.28 eV (22%) too high. In rev-vdW-DF2, 29 differences between them of over 0.2 eV (0.87 on average) were 58% off, and 86% had the right sign. So rev-vdW-DF2 missed our pass mark (0.2 eV and 25%, with differences under 50% off and 85% right in sign). RPBE met it. Trends between faces are barely tested. No measured case had a halogen, a precursor or a large ligand, or was on Mo or a silicide.", "In all 26 whole reactions that were checked against tabulated enthalpies (of metal halides, carbonyls and RuO₄), all four methods put the way from the gaseous precursor to the film too far uphill, by a mean 1.6 to 1.9 eV a molecule (47% to 57% of the mean size). Their spread doesn't show this error, and how it's shared among the steps is unknown.", "A random 162 steps were searched again on PET-MAD alone, about three times as hard and from another seed. In rev-vdW-DF2 its top was over 0.1 eV lower (about 14% of a typical barrier) in 24, and that much higher in 11. Only 10 of the lower ones were converged saddles that lead to the products, and those were at most 0.5 eV lower.", "As a test of the program alone, VASP made r²SCAN+rVV10 single points on the same structures for 1099 steps of smaller fragments without spin. Its barriers differed from our DFT code's by a mean 0.004 eV (0.6% of their mean size), and by at most 0.03."], "outcome": "The top is a saddle that was converged on DFT's forces, with a negative curvature along its mode. DFT relaxations from its two sides gave the structures before and after it. Those could stop at 0.05 eV/Å, so either may be a shelf and no true minimum.", "top_above_the_reactants_eV": {"rev-vdW-DF2": 0.28, "r²SCAN+rVV10": 0.28, "optB88-vdW": 0.28, "RPBE": 0.27, "range": "0.01 eV, 4% of their mean size (0.00 eV without RPBE)"}, "top_above_the_free_molecule_eV": {"rev-vdW-DF2": -1.52, "r²SCAN+rVV10": -1.66, "optB88-vdW": -1.49, "RPBE": -0.32, "range": "1.34 eV, 107% of their mean size (0.17 eV without RPBE)", "signs": "agree"}, "reaction_energy_eV": {"rev-vdW-DF2": 0.31, "r²SCAN+rVV10": 0.41, "optB88-vdW": 0.28, "RPBE": 0.09, "range": "0.32 eV, 117% of their mean size (0.13 eV without RPBE)", "signs": "agree"}, "rates": {"about": "By transition-state theory, at kT/h over the highest in free energy of the top and the two sides, with no tunnelling, diffusion or count of equivalent paths. Where two fragments meet, a constant is per site, and is to be multiplied by both coverages. The adsorbate's atoms vibrate harmonically on a rigid slab, with imaginary modes and those under 50 cm⁻¹ raised to that, which understates the entropy of what is loosely bound.", "°C": [200, 300, 400], "forward": {"rev-vdW-DF2_zero_point_change_to_the_top_eV": -0.01, "rev-vdW-DF2_prefactor_over_the_top_at_300_°C_per_s": "1.5e+12", "log10_rate_constant_per_s": {"rev-vdW-DF2": [9.3, 9.8, 10.1], "r²SCAN+rVV10": [9.2, 9.7, 10.1], "optB88-vdW": [9.2, 9.7, 10.1], "RPBE": [9.4, 9.9, 10.2], "range": [0.2, 0.2, 0.1], "range_without_RPBE": [0.1, 0.1, 0.0]}}, "backward": {"rev-vdW-DF2_zero_point_change_to_the_top_eV": 0.0, "rev-vdW-DF2_prefactor_over_the_top_at_300_°C_per_s": "1.3e+11", "log10_rate_constant_per_s": {"rev-vdW-DF2": [11.5, 11.4, 11.3], "r²SCAN+rVV10": [12.5, 12.2, 12.0], "optB88-vdW": [11.1, 11.1, 11.1], "RPBE": [9.2, 9.5, 9.8], "range": [3.3, 2.7, 2.2], "range_without_RPBE": [1.4, 1.1, 0.9]}}, "from_the_gas": {"about": "Of an ideal gas that is trapped at every collision, and then either leaves or takes this step, on 15 sites a nm².", "collisions_per_site_and_s_at_10_Pa": [5500.0, 5000.0, 4600.0], "log10_chance_per_collision": {"rev-vdW-DF2": [0.0, 0.0, 0.0], "r²SCAN+rVV10": [0.0, 0.0, 0.0], "optB88-vdW": [0.0, 0.0, 0.0], "RPBE": [-3.2, -3.6, -3.9], "range": [3.2, 3.6, 3.9], "range_without_RPBE": [0.0, 0.0, 0.0]}}}, "in_rev-vdW-DF2": {"apart": {"Al(C2H5)2I*": "Al to 3 Al and 1 Ta; C to 1 Al; I to 1 Al", "Al(C2H5)2*": "Al to 4 Al and 1 Ta", "I*": "I to 2 Al"}, "along_the_path": {"before": {"eV_against_the_top_on_the_structures_mesh": 0.0, "parting_Al1–I16_Å": 2.91, "bonded": "Al to 2 Al and 1 Ta; C to 1 Al; I to 1 Al"}, "top": {"eV_against_the_top_on_the_structures_mesh": 0.0, "parting_Al1–I16_Å": 3.1, "bonded": "Al to 2 Al and 1 Ta; C to 1 Al; I to 2 Al"}, "after": {"eV_against_the_top_on_the_structures_mesh": -0.02, "parting_Al1–I16_Å": 3.64, "bonded": "Al to 3 Al and 1 Ta; C to 1 Al; I to 2 Al"}}, "at_the_top": {"bonds_to_the_slab_Å": {"Al1–Al(s)": [2.65, 2.91], "Al1–Ta(s)": [2.8], "C2–Al(s)": [2.28], "I16–Al(s)": [2.85, 3.12]}, "own_bonds_Å": {"Al1–C2": 2.19, "C2–C5": 1.54, "Al1–C9": 2.0, "C9–C12": 1.53, "Al1–I16": 3.1}, "bader_charge_e": -0.84, "bader_charges_e": {"Al1": 1.39, "C2": -0.82, "C5": 0.03, "C9": -0.64, "C12": 0.02, "I16": -0.67}, "work_function_eV": {"clean": 4.01, "with_it": 3.99}, "d_band_centre_of_the_bonded_atoms_when_clean_eV": 0.47, "largest_move_of_a_slab_atom_Å": 0.15, "wavenumbers_cm-1": "11i 30 49 71 83 94 100 128 131 147 162 214 222 255 266 303 353 502 562 592 886 889 926 955 975 999 1153 1180 1209 1218 1350 1365 1367 1387 1424 1435 1446 1447 2825 2847 2879 2893 2929 2934 2947 2978 2987 3015", "structure_Å": "Al1 0.00 0.00 1.57; C2 -1.34 1.54 2.38; H3 -2.17 2.16 1.98; H4 -1.92 0.70 2.83; C5 -0.68 2.40 3.47; H6 -1.44 2.83 4.14; H7 -0.11 3.23 3.03; H8 0.02 1.82 4.09; C9 -0.05 -1.23 3.15; H10 0.00 -0.59 4.05; H11 -1.06 -1.67 3.15; C12 1.01 -2.33 3.23; H13 0.89 -2.96 4.13; H14 0.94 -3.04 2.38; H15 2.03 -1.93 3.23; I16 2.63 1.26 2.60; Ta(s) 0.21 -0.31 -1.20; Al(s) -1.19 1.87 0.13; Al(s) 1.61 1.85 0.01; Al(s) 4.29 1.82 0.02"}}, "notes": ["No barrier was sought between the gas and its adsorbed state.", "In rev-vdW-DF2, r²SCAN+rVV10 the top lies below the reactants or the products, so the barrier is only the rise to the higher of those."], "run_times": ["a search for a fragment's poses with the learned potential PET-MAD (100 atoms): 975 s on 16 vCPUs (AMD EPYC).", "a search for a step's saddles with the learned potential PET-MAD (100 atoms): 1,032 s on 16 vCPUs (AMD EPYC).", "rev-vdW-DF2 search for a saddle and its ends in our DFT code, with the learned potential PET-MAD choosing the steps, 2 runs (100 atoms): 1,172 to 2,186 s each on 16 vCPUs (Intel Xeon).", "rev-vdW-DF2 relaxation of a slab in our DFT code (84 atoms): 35 s on 16 vCPUs (AMD EPYC).", "rev-vdW-DF2 single point on a slab in our DFT code, with a search for lower electronic states, 3 runs (84 to 100 atoms): 18 to 517 s each on 16 vCPUs (AMD EPYC, Intel Xeon).", "r²SCAN+rVV10 single point on a slab in our DFT code, with a search for lower electronic states, 2 runs (84 to 100 atoms): 126 to 307 s each on 16 vCPUs (AMD EPYC, Intel Xeon).", "optB88-vdW single point on a slab in our DFT code, with a search for lower electronic states, 2 runs (84 to 100 atoms): 29 to 170 s each on 16 vCPUs (AMD EPYC, Intel Xeon).", "RPBE single point on a slab in our DFT code, with a search for lower electronic states, 2 runs (84 to 100 atoms): 28 to 84 s each on 16 vCPUs (AMD EPYC, Intel Xeon).", "searches for saddles and their ends with a learned potential, and not DFT (100 atoms): 27 s on one shared H100.", "rev-vdW-DF2 force constants of an adsorbate by finite differences in our DFT code, 3 runs (100 atoms): 578 to 1,614 s each on 16 vCPUs (AMD EPYC, Intel Xeon)."]}